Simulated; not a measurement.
{"formula": "Y3NiIr2In3", "space_group": "P-62m", "property": "dilute substitutional solute", "of": {"solute": "Mn"}, "method": {"name": "r²SCAN supercell, relaxed in a fixed cell and corrected for its strain", "program": "dft", "known_error": "In pure non-magnetic metals, plain r²SCAN missed 22 measured heats of solution by 0.13 eV on average and up to 0.5, 32 changes of volume by 0.6 Å³ and up to 3.8, with transition metals' the worst, and 18 bindings with a vacancy by 0.07 eV and up to 0.2, and all three heats at saturation were 0.3 to 0.7 eV too high; no compound was checked."}, "notes": ["One atom of Mn took the place of one of In or Ni or Ir or Y in a supercell of 54 atoms that repeats every 10.7 Å, and the atoms were relaxed in the fixed cell. Each of four unlike sites was calculated.", "The values leave out spin–orbit coupling."], "structure": {"cell": {"a": 7.486, "c": 3.829}, "sites": [["Y", "3f", 0.4121, 0, 0], ["Ni", "1a", 0, 0, 0], ["Ir", "2d", "1/3", "2/3", 0.5], ["In", "3g", 0.7529, 0, 0.5]], "relaxed_in": "r²SCAN", "starting_structure": "a calculated one from the Open Quantum Materials Database"}, "values": {"replaces": "In", "heat_of_solution_from_its_element_eV": 0.0, "chemical_potential_of_the_replaced_atom_for_that_heat_from_its_element_eV": -0.73, "heat_of_solution_at_saturation_eV": 0.36, "change_of_volume_Å3_per_solute_atom": -4.5, "solute_moment_μB": 4.0}, "ground_state": {"method": "r²SCAN", "program": "dft", "energy_above_hull_meV_per_atom": 0, "magnetic_order": "none"}, "notes_on_the_results": {"notes": ["Its heat of solution on In is 0.00 eV, counted from antiferromagnetic δ-Mn (space group Im-3m, lower in r²SCAN than its usual form). That is for the growth of the host that favours the solute most, with a chemical potential, counted from the element at 0 K, of −0.73 eV for In, in equilibrium with solid YNiIr from Alexandria, solid Y₂Ni₂In from the Materials Project and solid Y₄Ir₃ from Alexandria. The heat would be 0.59 eV on Ni, 0.63 eV on Ir and 0.79 eV on Y, in the growth that favours each. So those differences needn't be site preferences. The Mn prefers the site of In to that of Ir by 0.72 eV where the host is grown poorest in In, the site of In to that of Ni by 0.46 eV where it is poorest in Ni, the site of In to that of Ir by 0.57 eV where it is poorest in Ir, and the site of In to that of Y by 0.39 eV where it is poorest in Y. At saturation the heat on In is 0.36 eV, with chemical potentials, counted from the elements at 0 K, of −0.35 eV for Mn and −0.72 eV for In, in equilibrium with solid MnNi from the Materials Project, solid Y₁₁Ir₄In₉ from Alexandria and solid Y₂MnIr₂ from Alexandria. That heat depends on how stable solid Y₁₁Ir₄In₉ and solid Y₂MnIr₂ really are, for which only a predicted structure was used. The higher the heat at saturation, the less dissolves.", "With the Mn on In, relaxing moves the nearest atoms: 2 Ni by 0.05 Å inwards; 2 Ir by 0.13 Å inwards; 2 Y by 0.01 Å inwards. The Mn ends 0.07 Å off the site, and as nearest neighbours has 2 Ni at 2.57 Å, 2 Ir at 2.79 Å, 2 In at 3.10 Å and 2 Y at 3.23 Å. By the cell's stress and the host's bulk modulus, each atom of Mn would shrink the crystal by 4.5 Å³, or 22% of a mean atom's volume. The Mn has a moment of 3.99 μB. A real solute's may fluctuate or be screened, which this calculation can't show, and its size and heat depend on it. The cell has a net moment of 4.35 μB, along the solute's. The host's largest moments, up to 0.14 μB, are on 2 Ni at 2.7 Å from the solute's site.", "On Ni the Mn would change the volume by +7.3 Å³, has a moment of 3.68 μB, and has 6 In at 2.74 Å and 3 Y at 3.14 Å. On Ir it would change the volume by +6.3 Å³, has a moment of 4.06 μB, and has 3 In at 2.85 Å and 6 Y at 3.08 Å. On Y it would change the volume by −10.0 Å³, has a moment of 4.28 μB, and has 4 Ir at 2.88 Å, 1 Ni at 2.98 Å and 6 In at 3.11 to 3.21 Å.", "No site between the atoms was calculated. Each cell was relaxed again after the Mn had been pushed 0.3 Å off its place, so that no symmetry could hold it. That gained no more than 0.02 eV. A lower form may still have been missed. Zero-point motion and the entropy of vibrations are left out."]}, "run_times": {"this_property": ["Choice of a supercell: 2 s on 16 vCPUs (AMD EPYC).", "r²SCAN single point, 11 runs: from 35 s (9 atoms, 1,050 k-points) to 12 min (54 atoms, 175 k-points, spin-polarised) on 16 vCPUs, summing to 38 min.", "r²SCAN relaxation in a fixed cell, 16 runs (54 atoms, 3×3×3 k-mesh): from 71 s (5 steps) to 6.1 min (spin-polarised, 5 steps) on 16 vCPUs (Intel Xeon), summing to 52 min.", "Together these used 24 vCPU-hours.", "Its runs, timed or not, include those on the perfect crystal, but not any shared ones behind its elements' energies and its competing phases."]}}